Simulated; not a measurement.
{"formula": "Mg6Rh2Pt", "space_group": "P4_2/mnm", "property": "orbital make-up of the electronic states", "method": {"name": "r²SCAN, with Löwdin's projections of the states", "program": "our DFT code", "known_error": "In our tests on 61 crystals, our DFT code and VASP agreed within 0.05 eV on a centre and 1 point on a share nine times in ten, but another choice of orbitals often changes a share by 10 to 60% of itself, and typically moves a centre by 0.1 eV, or by 0.3 for an early metal's d and 0.7 for a metal's p."}, "notes": ["Our DFT code projects the states on free atoms' orbitals, made orthogonal by Löwdin's method, and our own script averages over energy, so counts and shares are approximate.", "A shell's centre is the mean energy of the middle 80% of its filled states, over all its element's atoms, and its marks are the means around their 10% and 90% points. Its count includes its share of the bonds, so a formally empty shell has one too.", "Energies are from the Fermi level, and states are counted down to −12 eV. A shell may have gaps between its marks, so its centre is a mean and needn't be a level. Weight in a distant band can pull a mark far out, and the centre too.", "Densities of states are of both spins, and are converged to about 5%, except beside narrow peaks and in dips. Those at the Fermi level are averaged over about 0.1 eV, so beside a steep edge they take in its tail.", "These states are calculated without spin–orbit coupling, which would split Pt 5d."], "caution": "Some of these results are doubtful; see the notes after them.", "structure": {"cell": {"a": 8.374, "c": 4.35}, "sites": [["Mg", "4f", 0.3727, 0.3727, 0], ["Mg", "8i", 0.0296, 0.3126, 0], ["Rh", "4g", 0.2994, 0.7006, 0], ["Pt", "2a", 0, 0, 0]], "relaxed_in": "r²SCAN", "starting_structure": "a calculated one from the Alexandria database"}, "values": {"filled_shells": {"Rh 4d": {"electrons_per_atom": 9.0, "centre_eV": -1.97, "lower_mark_eV": -3.4, "upper_mark_eV": -1.0}, "Pt 5d": {"electrons_per_atom": 9.5, "centre_eV": -3.61, "lower_mark_eV": -4.5, "upper_mark_eV": -1.9}}, "states_at_the_fermi_level_per_eV_per_atom": 0.44, "mean_states_per_eV_per_atom_in_ranges_from_the_fermi_level": {"−1.5 to 0 eV": 0.5, "−0.3 to 0 eV": 0.4, "0 to 0.3 eV": 0.4, "0 to 1.5 eV": 0.32}, "shares_at_the_fermi_level_percent": {"Rh 4d": 30, "Pt 5d": 6, "the rest": 64}, "states_at_the_fermi_level_per_eV_per_atom_of_its_element": {"Rh 4d": 0.6, "Pt 5d": 0.24}}, "ground_state": {"method": "r²SCAN", "program": "our DFT code", "energy_above_hull_meV_per_atom": 62, "magnetic_order": "none"}, "notes_on_the_results": {"notes": ["Within 1.5 eV of the Fermi level the density of states, per eV and atom and averaged over about 0.1 eV, is highest (0.89) at the lower end of that range. Within 1.5 eV of the Fermi level it is lowest (0.21) at +0.95 eV.", "The rest of the states lies in shells that aren't named, such as most elements' outer s, or in no orbital, as between the atoms. At the Fermi level it is so large that the named shells are a poor description. Most metals' empty p shells aren't projected on, so their neighbours' counts and shares take in part of that weight."]}, "run_times": {"this_property": ["Our DFT code, r²SCAN single point with density of states (18 atoms, 200 k-points, 960-point k-mesh for the density of states): 48 s on 16 vCPUs (Intel Xeon)."]}}